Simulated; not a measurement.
{"formula": "Nb2Co7", "space_group": "Fmmm", "property": "surface energy and work function", "of": {"face": "(1 1 1)", "termination": "half a plane of Co, with Nb at 0.50 Å beneath it as cut"}, "method": {"name": "r²SCAN on a slab", "program": "dft", "known_error": "In our r²SCAN tests on four faces of Fe and Ni, work functions were 0.25 to 1.0 eV too low, and Fe's mean surface energy matched measurement; other magnets' are untested."}, "notes": ["The slab was started in the crystal's magnetic order, and no other was tried at the face.", "The surface stress is rough: in our test on one face of a metal, it went from 0.8 to 1.9 N/m with the mesh and the thickness.", "The moments are sizes, for each element's outermost atoms, however deep those lie. Each is within a sphere whose radius is about 0.4 of its atom's shortest bond, so a change in that bond at the face changes the value by that alone.", "The cut leaves half of one plane on each side, and a face that ends in a whole plane can have very different values.", "The cut breaks 40.7 Nb–Co (2.65 to 2.85 Å), 30.5 Co–Co (2.23 to 2.83 Å) and 3.4 Nb–Nb (3.17 Å) bonds per nm², for the two new faces together.", "The slab is bare and stoichiometric. A learned potential (PET-OMat) chose its cut and starting positions, from which r²SCAN relaxed it. A reconstruction may have been missed, and no other thickness was tried.", "The remaining notes are on the crystal's structure and ground state.", "r²SCAN puts the magnetic metals Cr, Fe and Co too low in energy beside many of their compounds, so one that has been made can seem unstable, most of all where that element is among its competing phases.", "r²SCAN can give a metal moments that are too large, or that the real one lacks, and can choose the wrong order."], "structure": {"cell": {"a": 4.456, "b": 8.31, "c": 11.884}, "sites": [["Nb", "8i", 0, 0, 0.3665], ["Co", "4a", 0, 0, 0], ["Co", "8e", 0.25, 0.25, 0], ["Co", "16m", 0, 0.1625, 0.1763]], "relaxed_in": "r²SCAN", "starting_structure": "a calculated one from the Materials Cloud three-dimensional crystals database, as copied in the data set Massive Atomic Diversity", "slab": {"atoms": 54, "thickness_A": 11.2, "surface_cell": {"a": 4.71, "b": 12.69, "gamma": 80.5}}}, "values": {"surface_energy_J_per_m2": 2.62, "work_function_eV": 3.8, "tensile_surface_stress_averaged_over_directions_N_per_m": 2.6, "outer_atoms_move_out_from_slab_middle_A": {"Co": 0.06}, "moment_within_spheres_of_topmost_atoms_μB": {"Co": 1.99}, "their_moment_within_spheres_in_the_crystal_μB": {"Co": 1.79}}, "ground_state": {"method": "r²SCAN", "program": "dft", "energy_above_hull_meV_per_atom": 11, "magnetic_order": "ferromagnetic"}, "notes_on_the_results": {"notes": ["Another cut of this face gives 2.62 J/m², as the mean of its two sides.", "The remaining notes are on the crystal's structure and ground state.", "The crystal's relaxation began in space group C2/m with 9 atoms in the primitive cell, and ended within 0.03 Å of the higher symmetry of space group Fmmm."]}, "run_times": {"this_property": ["The learned potential PET-OMat, first guess at the structure, which DFT may not use (9 atoms): 9 s on 4 vCPUs (Intel Xeon).", "The learned potential PET-OMat, screening and relaxations of candidate slabs, 4 runs (at most 96 atoms): from 39 s (1 face) to 3.9 min (13 faces) on 16 vCPUs, summing to 6.8 min.", "r²SCAN relaxation in a fixed cell, 4 runs (spin-polarised, cell with vacuum): from 6.5 min (18 atoms, 81 k-points, 6 steps) to 61 min (54 atoms, 24 k-points, 7 steps) on 16 vCPUs, summing to 1.9 h.", "r²SCAN single point, 7 runs (spin-polarised): from 4.0 min (18 atoms, 169 k-points, cell with vacuum) to 70 min (18 atoms, 1,080 k-points) on 16 vCPUs, summing to 2.2 h.", "r²SCAN single point (54 atoms, 60 k-points, spin-polarised, cell with vacuum): 17 min on 32 vCPUs (AMD EPYC).", "Together these used 78 vCPU-hours.", "These runs were for 4 cuts of its faces together."]}}